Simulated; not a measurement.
{"formula": "Ba3Ag2Au4", "space_group": "C2/m", "property": "Bader charges", "method": {"name": "r²SCAN, with Bader's analysis of the density", "program": "our DFT code", "known_error": "In our tests on over 100 crystals, our DFT code's and VASP's mean charges of an element differed by 0.01 e in the median, and by about 0.3 e at most, in perchlorates, where our DFT code's match a calculation with all the electrons."}, "notes": ["Sites are numbered by element in the order of the structure's list, and are given only where an element's atoms differ by 0.05 e or more.", "A Bader charge is not an oxidation state: in a salt it's usually smaller, and in an alloy it also counts how the atoms share the space.", "Our own script averages the atoms' charges, and gives any maximum of the density on a bond between two like atoms of a non-metal or metalloid to those atoms.", "Electrons between the atoms, as in an electride, count as an atom's unless the density has a maximum there.", "The values leave out spin–orbit coupling."], "values": {"mean_charges_e": {"Ba": 1.35, "Ag": -0.38, "Au": -0.82}, "charges_of_unlike_sites_e": {"Au1": -0.84, "Au2": -0.79}, "mean_basin_volumes_Å3": {"Ba": 27.1, "Ag": 26.5, "Au": 31.0}}, "structure": {"cell": {"a": 11.95, "b": 4.828, "c": 9.405, "beta": 107.67}, "sites": [["Ba", "2a", 0, 0, 0], ["Ba", "4i", 0.3362, 0, 0.3293], ["Ag", "4i", 0.3853, 0, 0.7185], ["Au", "4i", 0.0599, 0, 0.3912], ["Au", "4i", 0.2801, 0, 0.9438]], "relaxed_in": "r²SCAN", "starting_structure": "a calculated one from the Alexandria database"}, "ground_state": {"method": "r²SCAN", "program": "our DFT code", "energy_above_hull_meV_per_atom": 1, "magnetic_order": "none"}, "run_times": {"this_property": ["Our DFT code, r²SCAN single point with Bader charges (9 atoms, 400 k-points): 19 s on 16 vCPUs (AMD EPYC)."]}}